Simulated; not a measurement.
{"step": "OCCHCO* → CHCO* + CO*", "face": "Ru(10-11)", "about": "Part of a network of reactions for the thermal atomic layer deposition of Ru on itself. The slab was cut from the crystal at rev-vdW-DF2's lattice (a = 2.711, c = 4.276 Å), and is 6.5 Å thick, with its lowest 50% of atoms held. In rev-vdW-DF2 its surface energy is 10% above that of the lowest face that was tried, (0001). In rev-vdW-DF2's tests of this slab with Cl, CO and an adatom, a finer k-mesh than the energies' moved an energy of adsorption by up to 0.02 eV (1.0%), a wider cell (where the site was the same) by 0.008 eV (0.4%), and more held layers by 0.09 eV (4.8%), where the percentages are of those energies' mean size.", "method": "Plane-wave PAW DFT in our DFT code. rev-vdW-DF2 made the structures and vibrations, from starts that learned potentials proposed, and r²SCAN+rVV10, optB88-vdW and RPBE are single points on those structures. optB88-vdW is close kin to rev-vdW-DF2, so their agreement shows little, and RPBE has no dispersion, so it binds large fragments too weakly. A star marks what is adsorbed. Each fragment is alone in its cell on a clean face, where a film that grows is crowded and rough. Energies are electronic, with no zero-point energy unless they say so. The slab is Ru56, with its lowest 28 atoms held, in a cell of 0.93 nm² by 22.5 Å, with a dipole correction. Its k-mesh is 2×2 shifted for structures and 3×3 for energies, which are extrapolated from a Gaussian smearing of 0.2 eV. Each energy had a search for lower electronic states. rev-vdW-DF2's also tested for a magnet, and the other methods have spin only where it found one. Wavenumbers are with the slab held still, so by the reduced mass the stretch of a bond to one of its atoms is too low, by up to about half where that atom is much the lighter. Reactants and products are each at their lowest found, and apart, from runs that aren't among those timed here. Atoms count as bonded within 1.22 times the sum of their covalent radii plus 0.1 Å, and hollows of different stacking aren't told apart.", "search": "The learned potential PET-MAD began 18 scans and 40 guesses with the bonds half made, and refined the lowest, which it also tried at 24 other places. Another learned potential climbed from 32 copies of the lowest tops. DFT tried 3 of the lowest paths, and a lower one may exist. Moves between sites and conformers are taken to be faster than the step. One calculator jumped between all these structures, which is the likely cause of any warning on its trajectory's energy.", "known_errors": ["Against 15 barriers of small molecules on Ru, Rh, Ir and NiAl, derived from measurements (three are those of functionals that match molecular beams, one of them RPBE), the mean absolute error was 0.41 eV (46% of the mean size) in rev-vdW-DF2, 0.50 (55%) in r²SCAN+rVV10, 0.35 (39%) in optB88-vdW and 0.16 (18%) in RPBE. On average rev-vdW-DF2 put the 7 from the gas 0.56 eV (77%) too low, the 5 splittings on the surface 0.29 eV (31%) too low and the 3 recombinations 0.28 eV (22%) too high. In rev-vdW-DF2, 29 differences between them of over 0.2 eV (0.87 on average) were 58% off, and 86% had the right sign. So rev-vdW-DF2 missed our pass mark (0.2 eV and 25%, with differences under 50% off and 85% right in sign). RPBE met it. Trends between faces are barely tested. No measured case had a halogen, a precursor or a large ligand, or was on Mo or a silicide.", "A random 162 steps were searched again on PET-MAD alone, about three times as hard and from another seed. In rev-vdW-DF2 its top was over 0.1 eV lower (about 14% of a typical barrier) in 24, and that much higher in 11. Only 10 of the lower ones were converged saddles that lead to the products, and those were at most 0.5 eV lower.", "As a test of the program alone, VASP made r²SCAN+rVV10 single points on the same structures for 1099 steps of smaller fragments without spin. Its barriers differed from our DFT code's by a mean 0.004 eV (0.6% of their mean size), and by at most 0.03."], "outcome": "The top is a saddle that was converged on DFT's forces, with a negative curvature along its mode. DFT relaxations from its two sides gave the structures before and after it. Those could stop at 0.05 eV/Å, so either may be a shelf and no true minimum.", "top_above_the_reactants_eV": {"rev-vdW-DF2": 0.94, "r²SCAN+rVV10": 1.06, "optB88-vdW": 0.92, "RPBE": 0.69, "range": "0.37 eV, 41% of their mean size (0.14 eV without RPBE)"}, "reaction_energy_eV": {"rev-vdW-DF2": -0.33, "r²SCAN+rVV10": -0.35, "optB88-vdW": -0.24, "RPBE": -0.44, "range": "0.20 eV, 59% of their mean size (0.11 eV without RPBE)", "signs": "agree"}, "rates": {"about": "By transition-state theory, at kT/h over the highest in free energy of the top and the two sides, with no tunnelling, diffusion or count of equivalent paths. Where two fragments meet, a constant is per site, and is to be multiplied by both coverages. The adsorbate's atoms vibrate harmonically on a rigid slab, with imaginary modes and those under 50 cm⁻¹ raised to that, which understates the entropy of what is loosely bound.", "°C": [200, 300, 400], "forward": {"rev-vdW-DF2_zero_point_change_to_the_top_eV": -0.07, "rev-vdW-DF2_prefactor_over_the_top_at_300_°C_per_s": "4.3e+13", "log10_rate_constant_per_s": {"rev-vdW-DF2": [4.2, 6.0, 7.2], "r²SCAN+rVV10": [3.0, 4.9, 6.3], "optB88-vdW": [4.5, 6.1, 7.3], "RPBE": [6.9, 8.2, 9.0], "range": [3.9, 3.3, 2.7], "range_without_RPBE": [1.5, 1.2, 1.0]}}, "backward": {"rev-vdW-DF2_zero_point_change_to_the_top_eV": 0.05, "rev-vdW-DF2_prefactor_over_the_top_at_300_°C_per_s": "2.5e+12", "log10_rate_constant_per_s": {"rev-vdW-DF2": [-1.6, 0.8, 2.5], "r²SCAN+rVV10": [-3.1, -0.4, 1.5], "optB88-vdW": [-0.5, 1.7, 3.3], "RPBE": [-0.2, 2.0, 3.5], "range": [2.9, 2.4, 2.0], "range_without_RPBE": [2.6, 2.1, 1.8]}}}, "in_rev-vdW-DF2": {"apart": {"OCCHCO*": "O to 1 Ru; C to 3 Ru; C to 1 Ru; C to 2 Ru; O to 2 Ru", "CHCO*": "C to 3 Ru; C to 2 Ru; O to 2 Ru", "CO*": "C to 4 Ru"}, "along_the_path": {"before": {"eV_against_the_top_on_the_structures_mesh": -0.94, "parting_C2–C3_Å": 1.44, "bonded": "O to 1 Ru; C to 3 Ru; C to 1 Ru; C to 2 Ru; O to 2 Ru"}, "top": {"eV_against_the_top_on_the_structures_mesh": 0.0, "parting_C2–C3_Å": 1.58, "bonded": "C to 1 Ru; C to 2 Ru (×2); O to 2 Ru"}, "after": {"eV_against_the_top_on_the_structures_mesh": -1.14, "parting_C2–C3_Å": 2.88, "bonded": "C to 2 Ru (×3); O to 2 Ru"}}, "at_the_top": {"bonds_to_the_slab_Å": {"C2–Ru(s)": [1.97], "C3–Ru(s)": [2.23, 2.47], "C5–Ru(s)": [2.01, 2.18], "O6–Ru(s)": [2.15, 2.16]}, "own_bonds_Å": {"O1–C2": 1.2, "C2–C3": 1.58, "C3–H4": 1.1, "C3–C5": 1.44, "C5–O6": 1.36}, "bader_charge_e": -0.98, "bader_charges_e": {"O1": -1.05, "C2": 0.84, "C3": -0.18, "H4": 0.1, "C5": 0.32, "O6": -1.0}, "work_function_eV": {"clean": 5.2, "with_it": 5.5}, "d_band_centre_of_the_bonded_atoms_when_clean_eV": -1.38, "largest_move_of_a_slab_atom_Å": 0.17, "wavenumbers_cm-1": "157i 60 152 264 293 322 356 396 436 518 542 646 828 980 1084 1216 1728 3003", "structure_Å": "O1 0.00 0.00 3.11; C2 -0.33 -0.43 2.04; C3 -1.62 -1.31 1.78; H4 -1.76 -2.08 2.55; C5 -2.72 -0.59 1.19; O6 -4.03 -0.70 1.51; Ru(s) 0.13 -0.71 0.15; Ru(s) -2.10 -2.08 -0.26; Ru(s) -2.18 0.66 -0.29; Ru(s) -4.82 0.70 0.08; Ru(s) -4.79 -2.13 0.08"}}, "run_times": ["a search for a fragment's poses with the learned potential PET-MAD (62 atoms): 396 s on 16 vCPUs (AMD EPYC).", "a search for a step's saddles with the learned potential PET-MAD (62 atoms): 527 s on 16 vCPUs (AMD EPYC).", "rev-vdW-DF2 search for a saddle and its ends in our DFT code, with the learned potential PET-MAD choosing the steps (62 atoms): 1,233 s on 16 vCPUs (Intel Xeon).", "rev-vdW-DF2 relaxation of a slab in our DFT code (56 atoms): 27 s on 16 vCPUs (AMD EPYC).", "rev-vdW-DF2 single point on a slab in our DFT code, with a search for lower electronic states, 3 runs (56 to 62 atoms): 19 to 435 s each on 16 vCPUs (AMD EPYC, Intel Xeon).", "r²SCAN+rVV10 single point on a slab in our DFT code, with a search for lower electronic states, 2 runs (56 to 62 atoms): 110 to 134 s each on 16 vCPUs (AMD EPYC).", "optB88-vdW single point on a slab in our DFT code, with a search for lower electronic states, 2 runs (56 to 62 atoms): 45 to 123 s each on 16 vCPUs (AMD EPYC, Intel Xeon).", "RPBE single point on a slab in our DFT code, with a search for lower electronic states, 2 runs (56 to 62 atoms): 50 to 65 s each on 16 vCPUs (Intel Xeon).", "searches for saddles and their ends with a learned potential, and not DFT (62 atoms): 33 s on one shared H100.", "rev-vdW-DF2 force constants of an adsorbate by finite differences in our DFT code (62 atoms): 411 s on 16 vCPUs (AMD EPYC)."]}